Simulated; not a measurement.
{"material": "amorphous In₆₁Si₂₀Mg₁₉ oxide", "nominal_atomic_percent": {"In": 24.35, "Mg": 7.58, "O": 60.08, "Si": 7.98}, "how_its_cells_were_made": "The learned potential PET-MAD-S 1.6 cooled 6 melts of about 99 atoms (starting temperature 3400 to 4100 K) at 78 to 220 K/ps, with its pressure corrected to DFT's, to 45% of their starting temperature, and then to 300 K in a few ps. VASP, in r²SCAN+rVV10 without spin, then relaxed each glass's atoms and volume at 0 K. Springs kept the hot anions from pairing. So fast a quench leaves more disorder than a real glass has, and the composition may really crystallise or unmix.", "cell": "Number 5 of 6. One cell's values scatter about the glass's.", "atoms_in_the_cell": {"In": 24, "Mg": 7, "O": 59, "Si": 8}, "structure": {"method": "A learned potential's quench, last relaxed in r²SCAN+rVV10 by our DFT code.", "cubic_cell_side_angstrom": 10.732, "positions_angstrom": {"In": [[8.48, 0.77, 6.42], [9.6, 10.4, 10.12], [8.49, 3.66, 3.86], [0.27, 7.1, 1.85], [4.36, 9.25, 2.16], [5.44, 1.36, 3.49], [0.89, 2.06, 8.76], [2.52, 0.12, 6.51], [2.39, 8.26, 4.51], [8.3, 1.79, 1.28], [0.39, 2.6, 5.41], [2.42, 4.79, 3.11], [7.66, 6.45, 5.82], [3.81, 2.77, 0.35], [2.29, 7.59, 7.67], [5.35, 5.49, 8.02], [5.59, 9.67, 6.46], [2.73, 4.43, 6.81], [7.81, 9.89, 3.78], [5.23, 4.85, 4.4], [9.83, 8.6, 6.66], [8.55, 3.65, 7.8], [7.49, 8.59, 8.7], [0.03, 3.86, 0.42]], "Mg": [[5.29, 5.85, 1.22], [10.4, 0.3, 3.73], [6.99, 9.52, 0.86], [2.51, 5.61, 10.18], [8.19, 6.76, 0.49], [6.4, 1.12, 9.33], [3.46, 10.48, 9.75]], "O": [[7.37, 2.76, 10.2], [5.18, 9.14, 0.15], [9.53, 3.36, 1.95], [4.57, 1.3, 9.99], [9.98, 6.14, 0.07], [7.24, 7.95, 4.18], [9.39, 7.05, 8.23], [0.32, 9.41, 0.43], [10.23, 4.52, 8.93], [6.55, 7.42, 1.73], [1.1, 5.86, 6.52], [7.19, 4.88, 8.8], [7.02, 2.5, 2.78], [9.68, 6.92, 5.35], [6.16, 10.14, 8.36], [8.34, 8.54, 10.53], [1.38, 0.69, 4.82], [3.32, 5.81, 8.24], [8.1, 4.39, 5.93], [10.35, 1.74, 10.38], [6.71, 0.22, 5.2], [6.85, 2.05, 7.37], [1.19, 0.68, 2.31], [4.65, 3.54, 7.42], [7.46, 8.33, 6.68], [3.9, 6.81, 0.2], [7.19, 5.47, 3.62], [6.12, 10.32, 2.48], [3.5, 8.64, 9.0], [4.41, 4.67, 2.46], [1.11, 6.54, 3.91], [9.0, 7.01, 2.37], [9.2, 10.09, 8.06], [3.66, 8.96, 6.17], [5.82, 7.23, 9.17], [1.79, 2.65, 6.94], [9.35, 1.86, 4.62], [9.88, 2.12, 7.34], [5.07, 4.32, 10.31], [1.18, 8.75, 6.3], [5.66, 6.06, 6.07], [4.48, 0.95, 6.65], [10.5, 4.47, 4.62], [3.57, 0.15, 3.83], [3.85, 7.66, 3.25], [1.94, 0.27, 8.5], [9.44, 10.0, 5.16], [1.88, 2.83, 3.77], [1.14, 8.87, 2.74], [7.69, 0.33, 10.64], [1.99, 3.52, 10.18], [3.63, 1.93, 2.24], [3.26, 5.11, 4.97], [9.03, 10.7, 2.32], [7.17, 5.15, 0.72], [2.83, 10.01, 0.9], [1.43, 5.38, 1.35], [5.45, 2.82, 5.06], [1.13, 6.74, 9.24]], "Si": [[5.37, 2.31, 6.63], [1.36, 9.96, 1.52], [2.43, 1.31, 3.33], [6.72, 4.21, 10.26], [7.49, 6.95, 2.96], [4.58, 7.93, 9.99], [10.35, 6.17, 9.18], [0.21, 5.93, 5.16]]}}, "density": {"method": "The volume that VASP's r²SCAN+rVV10 gave after the learned potential's quench.", "known_error": "It was 4% from the measured density (root mean square) in 45 oxide glasses and dense films.", "g_per_cm3": 5.5}, "thermal_conductivity": {"method": "Calculated by the harmonic theory of Allen and Feldman, in r²SCAN+rVV10 without spin, by our plane-wave PAW DFT code. That relaxed the cell's atoms again at its volume, to 0.003 eV/Å, and found its force constants by perturbation theory, at 500 eV and Γ. They were interpolated to 4×4×4 wavevectors, with the long-ranged forces of the Born charges. A mode's diffusivity sums its couplings to the others by the heat flux, and we gave that sum's delta function a Gaussian's standard deviation of 1.2 meV, which is four spacings of the lower half of the modes. The modes have Bose–Einstein statistics, and the structure is frozen at every temperature. Anharmonicity, the long free paths of sound waves, any electrons' heat and a film's interfaces are left out.", "known_error": "It usually reads low, and it failed its check on films. For about 55 bulk oxide glasses at room temperature, it gave a median 0.8 of the measured value, and 0.65 to 1.1 for eight in ten. About a quarter of those were measured as diffusivities, which we multiplied by our own heat capacities. For 19 oxide and nitride films the median was 0.8 too, but that range was 0.5 to 1.6, and it predicted the changes between one laboratory's films no better than assuming none. In–Zn and In–Ga–Zn oxides read 0.45 to 0.75, and no oxide of Hf or Zr could be checked. Other temperatures are nearly unchecked, and the cold values can be much lower still, as Si₃N₄'s was at 100 K.", "at_300_k_w_per_m_k": 0.693, "along_x_y_and_z_at_300_k_w_per_m_k": [0.694, 0.676, 0.708], "by_temperature_w_per_m_k": {"100 K": 0.383, "150 K": 0.508, "200 K": 0.593, "250 K": 0.652, "300 K": 0.693, "400 K": 0.743, "500 K": 0.771, "600 K": 0.787}}, "dielectric_response": {"method": "Perturbation theory in r²SCAN+rVV10 by our DFT code, on a shifted 2×2×2 mesh, with the ions' part from the harmonic modes at Γ. One soft mode can dominate that part in a cell.", "known_error": "These weren't themselves checked against measurements. In 356 oxide cells both constants were a median 2% above those of a method in VASP, whose static constant erred by about 25% against measured oxides. That one was 1.6 to 1.8 times too high for five of nine films with much La or Zr, and only 0.4 to 0.6 of the four highest measured constants, those of Nb₂O₅, SrTa₂O₆, LaLuO₃ and a bismuth borate.", "electronic_dielectric_constant": 3.75, "static_dielectric_constant": 12.8, "mean_born_charges_e": {"In": 3.21, "Mg": 2.09, "O": -1.99, "Si": 3.23}}, "notes_on_the_results": {"remarks": ["1 of the 6 melts showed Bragg peaks at first, and ended amorphous only when cooled again, faster."]}, "run_times": ["r²SCAN+rVV10 relaxation, perturbation theory with a field and Allen–Feldman sums in our DFT code (98 atoms): 495 s on 16 vCPUs (AMD EPYC)."]}